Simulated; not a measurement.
{"formula": "K2Co(SeO4)2·2H2O", "space_group": "P-1", "property": "lattice thermal conductivity", "of": {"temperature_K": 300}, "method": {"name": "the phonons' Boltzmann equation with three-phonon, four-phonon and isotope scattering but none by spins, and wave-like tunnelling between branches, on forces from r²SCAN+U", "program": "The DFT code, phono3py 4.13 and FourPhonon 1.3, with our own scripts for the force constants", "known_error": "In our tests near 300 K, some in PBEsol, crystals that were too anharmonic for this method or had imaginary modes came out at 0.3 to 4 times the measured value."}, "notes": ["The forces are those of the antiferromagnetic state that was calculated, at 0 K. Heat that the spins carry is left out, and so is their scattering of phonons. That scattering would lower the lattice's part, above all where the spins are disordered. In our test at 300 K, MnF₂, MnO and MnTe, and NiO and Fe₂O₃ with a U, came out at 0.7 to 1.4 times their measured conductivities, but Cr₂O₃ at 3.4 times.", "An element's sites are numbered in the order in which the structure lists them.", "Wavevectors q are in the reciprocal axes of the conventional cell.", "The remaining notes are on the crystal's structure and ground state.", "In our tests on oxides, the gap in r²SCAN with a U missed measured ones by 0.5 eV on average, and was about as often too wide as too narrow.", "r²SCAN+U can choose the wrong magnetic order, or give one to a crystal that really has none."], "caution": "Some of these results are doubtful; see the notes after them.", "values": {"conductivity_W_per_m_K": null}, "structure": {"cell": {"a": 5.56, "b": 6.56, "c": 7.462, "alpha": 111.35, "beta": 96.77, "gamma": 105.18}, "sites": [["K", "2i", 0.2732, 0.6796, 0.2637], ["Co", "1a", 0, 0, 0], ["H", "2i", 0.1388, 0.9853, 0.6896], ["H", "2i", 0.1484, 0.1508, 0.3884], ["Se", "2i", 0.3673, 0.6957, 0.7748], ["O", "2i", 0.0288, 0.0047, 0.2871], ["O", "2i", 0.1547, 0.7291, 0.9136], ["O", "2i", 0.2661, 0.4263, 0.6128], ["O", "2i", 0.3574, 0.2574, 0.0784], ["O", "2i", 0.4013, 0.8781, 0.6683]], "relaxed_in": "r²SCAN+U (U = 2.3 eV on Co)", "starting_structure": "a measured one from the Crystallography Open Database"}, "ground_state": {"method": "r²SCAN+U", "program": "dft", "energy_above_hull_meV_per_atom": 0, "magnetic_order": "antiferromagnetic"}, "notes_on_the_results": {"notes": ["The conductivity isn't settled, since the calculation gives its phonons a mean width of 12.3% of their frequencies, which is too wide for the method, whose limit is 8%. That width may be the method's error, since the crystal has stiff bonds, with phonons up to 3585 cm⁻¹, and where such bonds swing, as in a molecular ion, this method can overstate four-phonon scattering. Without four-phonon scattering, whose calculated rates are unsure once they are so high, the mean width would be 4.0%. The fitted force constants give no imaginary phonon.", "The solution itself came to 1.26 W/(m K), as a mean over directions. That and the figures below may be far off, and count as no values. In our tests, crystals that were too anharmonic mostly came out at 0.4 to 0.9 times their measured conductivities, but CuI at 4 times. The force constants were fitted to the forces in 70 randomly displaced supercells, with Born charges found by perturbation theory with PBEsol+U, on the crystal as relaxed in that, with a U of 3.32 eV on Co.", "By direction, the solution came to 1.73 W/(m K) along a, 1.04 along b and 0.80 along c, and its principal values are 0.70, 1.34 and 1.75. The lowest lies 23° from c.", "The heat capacity is 2.20 MJ/(m³ K). In displacements as large as classical thermal motion's, the cubic forces are 19% of the harmonic ones. The strongest bonds set that figure, which says little of a loosely held atom. Over all the modes, most of which carry little heat, the phonons' widths are on average 12.3% of their frequencies, and would be 4.0% without four-phonon scattering. Four-phonon collisions make 35% of the scattering of those that carry the heat.", "Half of the heat is carried by phonons below 40 cm⁻¹, and nine tenths below 144, in a spectrum that reaches 3585 and whose widest gap runs from 1654 to 3400. Half is carried by free paths of over 8.1 nm, in modes that hold 0.53% of the heat capacity. Half is carried by phonons that are faster than 2.2 km/s, and half by those that live longer than 3.2 ps. These medians follow whichever modes still carry the heat, so more scattering can raise them. Those figures are of the mean over directions. In the worst one, half of the heat is carried by modes that hold 0.39% of the heat capacity, and the carriers' velocities have a median component that way of 1.3 km/s, and their lifetimes a median of 3.1 ps. In the best, those are 0.38%, 2.0 km/s and 2.8 ps.", "By frequency, in steps of 25 cm⁻¹ from zero, the shares of the heat are 22, 42, 12, 7, 5, 3, 2, 1 and 1%, with 5% above 225. By branch, counted from the lowest at each wavevector, the first 6 carry 22, 26, 24, 4, 5 and 1%, and the other 51 together 18%.", "These are the 8 modes with the largest shares of the heat on this mesh of 441 wavevectors, each with its number of equivalent wavevectors, its frequency, speed and lifetime, and their joint share: branch 3 at q = (1/9, 0, 0), ×2, 37 cm⁻¹, 5.1 km/s, 9.0 ps, 5.0%; branch 3 at q = (1/9, 0, −1/7), ×2, 40 cm⁻¹, 5.1 km/s, 7.4 ps, 4.0%; branch 2 at q = (0, 0, 1/7), ×2, 15 cm⁻¹, 2.3 km/s, 32 ps, 3.6%; branch 3 at q = (0, 1/7, −1/7), ×2, 28 cm⁻¹, 3.4 km/s, 7.4 ps, 2.0%; branch 3 at q = (1/9, −1/7, 0), ×2, 47 cm⁻¹, 5.1 km/s, 3.2 ps, 2.0%; branch 1 at q = (0, 1/7, 0), ×2, 18 cm⁻¹, 2.2 km/s, 17 ps, 1.9%; branch 2 at q = (1/9, 0, 0), ×2, 22 cm⁻¹, 3.0 km/s, 9.5 ps, 1.9%; branch 3 at q = (1/9, −1/7, 1/7), ×2, 44 cm⁻¹, 4.8 km/s, 3.6 ps, 1.7%. The modes nearest Γ also stand for the longer waves that the mesh misses, so their shares, and those of the lowest frequencies, depend on the mesh. The four-phonon rates are sampled at random, so the lifetime and share of a mode that is scattered mostly that way can be far off.", "It would be 36% higher without four-phonon scattering, the same with one isotope of each element, and the same by relaxation times. Tunnelling between modes gives 50% of it, or 0.63 W/(m K), which is left out of the shares of the heat above. Our own correction for the longest sound waves, which phono3py's mesh samples poorly, gives 9% of the conductivity. In grains of 100 nm, whose walls scatter every phonon, it is 1.17 W/(m K), or 93% as much. That includes 0.63 W/(m K) of tunnelling, which was calculated again with the walls' scattering added to the modes' widths. Of the heat in those grains, tunnelling aside, half is carried below 44 cm⁻¹ and nine tenths below 157, and the lowest three branches carry 68%. With tunnelling, the conductivity within such a grain is 1.61 W/(m K) along a, 0.96 along b and 0.75 along c. Tunnelling isn't calculated again for the mean values without four-phonon scattering and with one isotope of each element, but is held at 0.63 W/(m K).", "By the fitted force constants, the lowest optical mode at Γ is 53 cm⁻¹, with 55% of its kinetic energy on K, 33% on O (12% on O4 and 12% on O2) and 11% on Se; and the lowest mode of the waves that double the cell, at q = (0, 0, 1/2), is 32 cm⁻¹, moving the atoms mostly along b, with 35% of its kinetic energy on O, 34% on Se, 18% on K and 13% on Co. Under 40 cm⁻¹ the fit can be off by tens of cm⁻¹, and can hide a weak instability. A mode can be low because its atoms are heavy, so these shares needn't show which atom is held most loosely.", "At 300 K its phonons are strongly damped. Heat then also shifts their frequencies, which is left out, and can change the value by a third or more. The widths and the four-phonon share may be too high, and the conductivity too low, since the crystal has stiff bonds, with phonons up to 3585 cm⁻¹, and where such bonds swing, as in a molecular ion, this method can overstate four-phonon scattering. Hydrogen's zero-point motion is large, and its effect on the force constants is left out. In our test, r²SCAN gave LiH 1.5 times its measured conductivity, and NaH 3 times a pressed pellet's.", "A separate calculation of its harmonic spectrum, by frozen waves, found no imaginary mode at its own wavevectors."]}, "run_times": {"this_property": ["Drawing of randomly displaced supercells: 5 s on 4 vCPUs (AMD EPYC).", "r²SCAN+U single point, 74 runs (spin-polarised): from 24 s (114 atoms, 2 k-points) to 3.0 min (190 atoms, 6 k-points) on 16 vCPUs (AMD EPYC), summing to 97 min.", "PBEsol+U single point, 3 runs (38 atoms, spin-polarised): from 14 s (3×3×3 k-mesh) to 48 s (96 k-points) on 16 vCPUs (AMD EPYC), summing to 76 s.", "PBEsol+U search for the lowest filling of the orbitals (38 atoms, 8 k-points, spin-polarised, light settings): 1.9 min on 4 vCPUs (AMD EPYC).", "PBEsol+U relaxation (38 atoms, 3×3×3 k-mesh, spin-polarised, 8 steps): 35 s on 16 vCPUs (AMD EPYC).", "PBEsol+U single point with band energies, 2 runs (38 atoms, 96 k-points, spin-polarised): 57 s (bands at 37 k-points) and 82 s (bands at 106 k-points) on 16 vCPUs (AMD EPYC).", "PBEsol+U DFPT permittivity and Born charges with their ground state (38 atoms, 3×3×3 k-mesh, further k-points of its own for the field's response, spin-polarised): 5.5 min on 16 vCPUs (AMD EPYC).", "phono3py and FourPhonon, phonon Boltzmann transport with three-phonon scattering and randomly sampled four-phonon processes, after a fit of force constants to given forces (19 atoms, 441 three-phonon q-points): 16 min on 16 vCPUs (AMD EPYC).", "Together these used 33 vCPU-hours."]}}